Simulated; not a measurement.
{"formula": "Ca4Pd3Ge", "space_group": "Pmm2", "property": "Bader charges", "method": {"name": "r²SCAN, with Bader's analysis of the density", "program": "our DFT code", "known_error": "In our tests on over 100 crystals, our DFT code's and VASP's mean charges of an element differed by 0.01 e in the median, and by about 0.3 e at most, in perchlorates, where our DFT code's match a calculation with all the electrons."}, "notes": ["Sites are numbered by element in the order of the structure's list, and are given only where an element's atoms differ by 0.05 e or more.", "A Bader charge is not an oxidation state: in a salt it's usually smaller, and in an alloy it also counts how the atoms share the space.", "Our own script averages the atoms' charges, and gives any maximum of the density on a bond between two like atoms of a non-metal or metalloid to those atoms.", "Electrons between the atoms, as in an electride, count as an atom's unless the density has a maximum there."], "structure": {"cell": {"a": 4.04, "b": 4.453, "c": 10.715}, "sites": [["Ca", "1a", 0, 0, 0], ["Ca", "1b", 0, 0.5, 0.2931], ["Ca", "1c", 0.5, 0, 0.5088], ["Ca", "1d", 0.5, 0.5, 0.781], ["Pd", "1a", 0, 0, 0.7203], ["Pd", "1b", 0, 0.5, 0.5676], ["Pd", "1c", 0.5, 0, 0.1981], ["Ge", "1d", 0.5, 0.5, 0.0867]], "relaxed_in": "r²SCAN", "starting_structure": "a calculated one from the Alexandria database"}, "values": {"mean_charges_e": {"Ca": 1.35, "Pd": -1.42, "Ge": -1.16}, "charges_of_unlike_sites_e": {"Pd1": -1.46, "Pd2": -1.48, "Pd3": -1.31}, "mean_basin_volumes_Å3": {"Ca": 15.1, "Pd": 33.3, "Ge": 32.2}}, "ground_state": {"method": "r²SCAN", "program": "our DFT code", "energy_above_hull_meV_per_atom": 55, "magnetic_order": "none"}, "run_times": {"this_property": ["Our DFT code, r²SCAN single point with Bader charges (8 atoms, 432 k-points): 44 s on 4 vCPUs (AMD EPYC)."]}}